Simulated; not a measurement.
{"formula": "TiRhAs", "space_group": "F-43m", "property": "elastic stiffness", "method": {"name": "r²SCAN, from the stresses under strains of about 1% with the atoms relaxed, at 0 K", "program": "dft", "known_error": "In our tests of r²SCAN on semiconductors and insulators without moments, the bulk modulus was typically 6% from the measured one (167 crystals), and the shear modulus 4%, mostly too high (57)."}, "notes": ["The constants are the independent ones, in Voigt's notation.", "The first three moduli are a polycrystal's, as Hill's means of Reuss's and Voigt's bounds, and they give the sound speeds and the Debye temperature. The hydrostatic bulk modulus is a single crystal's, in the limit of zero pressure. The minimum conductivity is Cahill's estimate of what vibrations alone would carry in the same solid fully disordered, at high temperature, and isn't the crystal's.", "An elastically stable crystal can still have unstable vibrations."], "structure": {"cell": {"a": 5.856}, "sites": [["Ti", "4a", 0, 0, 0], ["Rh", "4c", 0.25, 0.25, 0.25], ["As", "4b", 0.5, 0.5, 0.5]], "relaxed_in": "r²SCAN", "starting_structure": "a calculated one from the Open Quantum Materials Database"}, "values": {"bulk_modulus_GPa": 171, "shear_modulus_GPa": 61.1, "young_modulus_GPa": 164, "poisson_ratio": 0.34, "elastically_stable": true, "elastic_constants_GPa": {"C11": 229, "C12": 142, "C44": 76.9}, "density_g_per_cm3": 7.47, "hydrostatic_bulk_modulus_GPa": 171, "bulk_modulus_bounds_GPa": [171, 171], "shear_modulus_bounds_GPa": [58.7, 63.5], "universal_anisotropy_index": 0.41, "bulk_over_shear_modulus": 2.79, "young_moduli_along_x_y_z_GPa": [120, 120, 120], "linear_compressibilities_along_x_y_z_per_TPa": [1.95, 1.95, 1.95], "longitudinal_sound_speed_km_per_s": 5.81, "transverse_sound_speed_km_per_s": 2.86, "mean_sound_speed_km_per_s": 3.21, "debye_temperature_K": 374, "minimum_lattice_thermal_conductivity_W_per_m_K": 0.98}, "ground_state": {"method": "r²SCAN", "program": "dft", "energy_above_hull_meV_per_atom": 0, "magnetic_order": "none"}, "notes_on_the_results": {"notes": ["The remaining notes are on the crystal's structure and ground state.", "At its size, the gap in r²SCAN is typically 20 to 40% too narrow, by our tests, and can be under half the real one."]}, "run_times": {"this_property": ["r²SCAN relaxation in a fixed cell for the elastic constants, 2 runs (3 atoms, 7×7×7 k-mesh, 4 steps): 11 to 12 s each on 4 vCPUs (AMD EPYC)."]}}